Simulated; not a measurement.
{"material": "amorphous SiO₂/largely crystalline HfO₂ with an oxide layer of 75% Ac and 25% Pm", "family": "dipole layers between amorphous silica and largely crystalline hafnia", "design": {"dopant": "Ac", "codopant": "Pm", "share": 25}, "added_cations_1e14_per_cm2": {"Ac": 5.44, "Pm": 1.81}, "method": "Learned potentials made this structure. NEP89 quenched the two films, and PET-MAD relaxed them, and then, with every mass set to 25 u, melted the middle of the stack at 5000 K, held it at 3200 K for 4.5 ps, cooled it to 1400 K in 9 ps and then to 100 K, and relaxed it. r²SCAN in our DFT code at 500 eV (PAW, Γ point, dipole correction) then relaxed it for up to 12 steps, towards 0.12 eV/Å. Atoms tagged 0 stayed where the potentials put them, and those tagged 2 moved as one body. The undoped stacks' and crystalline oxides' values were calculated beforehand in our DFT code, with the same PAW files. A threshold shift is the vacuum step of a blank, which is the same stack with a layer of HfO₂, less this stack's. The learned potential is poor for open 4f shells, so it melted La in place of Pm, and only the DFT relaxation tells the two apart. There Pm is trivalent, with its 4f electrons held in the core, so their levels are left out of the gap.", "check_against_measurements": "This method missed its check: for six elements, differences between mean shifts were 0.32 V off, where 0.25 was allowed and predicting no change gives 0.44. That supports a large change's direction, and not its size. The other quantities are unchecked. No measured shift was compared for Ac. No measured shift was compared for Pm.", "limits": "There is no silicon channel, gate metal or fixed charge, and the layer was put at the interface by hand. The potentials have no explicit long-range electrostatics. PET-MAD's energies favour large dipoles more than r²SCAN's do, so it probably exaggerates differences between layers. The slab's free faces can set its gap. The melt's height is fixed by an assumed volume for each oxide, which the added thickness mostly repeats.", "note": "This is one small glass. Its step scatters from glass to glass by 0.6 to 1.2 V, depending on the layer, so only the mean of many is a prediction. A state's shares are as our DFT code divides it among the atoms, and another division would give other shares.", "caution": "Some of these results are doubtful; see the notes after them.", "zero_of_the_shifts": "The blank only adds HfO₂ to HfO₂, which should shift nothing, yet its vacuum step lies 0.26 ± 0.05 V from that of the stack with no layer, for an unknown cause. So the zero of these shifts is unsure by about that much, and those from the blank were mostly more negative than the measured ones.", "threshold_shift_of_all_cells_V": {"mean": -0.536, "standard_error": 0.059, "cells": 127, "mean_from_the_stack_with_no_layer": -0.267}, "r2SCAN": {"vacuum_step_hafnia_less_silica_eV": -0.473, "slab_gap_eV": 3.962, "highest_filled_state_shares": {"Si": 0.0, "O": 0.92, "Hf": 0.02, "Pm": 0.0, "Ac": 0.05}, "lowest_empty_state_shares": {"Si": 0.0, "O": 0.38, "Hf": 0.54, "Pm": 0.0, "Ac": 0.08}, "threshold_shift_V": -0.768, "largest_force_left_eV_per_angstrom": 0.11, "dopants": {"Ac": {"effective_coordination_number": 6.45, "oxygen_bond_angstrom": 2.572, "share_of_its_oxygens_on_Si": 0.44, "share_of_its_oxygens_on_Hf": 0.59}, "Pm": {"effective_coordination_number": 6.02, "oxygen_bond_angstrom": 2.372, "share_of_its_oxygens_on_Si": 0.67, "share_of_its_oxygens_on_Hf": 0.33}}, "Si_O_Si_bridges": 41, "oxygens_on_one_Si": 14, "O_O_bonds": 0}, "structure_from_the_learned_potentials": {"cell_angstrom": [10.5, 10.5, 30.0], "elements": "Si Si O O O O Si Si O Si Si Si O O Si O O O O O Si Si Si O Si Si O O Si Si O Si O O O O O Si Si O O O O O O O O O O O Si O Si O O O Si O O O Si O O O O O O O O Si Si O O O O O Hf Hf Hf O O O Hf O O O O O Hf O Hf O Hf O O O O Hf O O Hf O Hf Hf Hf O O Hf Hf O Hf O O O O O Hf O O O O O Hf Hf Hf O Hf O Hf O O O O O O Hf O O O O O Hf O Hf O O O O O O Pm Pm Ac O Ac Ac O Ac O Ac O O O Ac", "tags": "11101110100010000010101010011111000100001110011001001010010111100110010111211111121212222121212112221222111211222212111221212112221111222222112111111111111111111111", "positions_angstrom": [[4.219, 0.05, 14.549], [7.909, 1.231, 9.42], [2.336, 5.799, 9.814], [2.651, 1.291, 7.468], [3.253, 9.989, 15.716], [6.892, 2.464, 9.794], [4.547, 8.167, 12.646], [8.625, 1.405, 6.359], [8.181, 8.817, 12.962], [2.862, 2.906, 7.399], [1.826, 6.92, 8.752], [10.411, 3.842, 6.309], [3.651, 7.215, 13.569], [6.499, 3.457, 7.632], [7.624, 4.631, 7.676], [4.256, 3.054, 6.477], [7.015, 5.874, 6.852], [8.949, 10.359, 5.936], [4.965, 9.477, 13.551], [7.37, 8.236, 5.811], [9.138, 1.706, 12.245], [3.783, 0.12, 7.506], [3.609, 4.766, 9.88], [3.461, 9.398, 6.475], [7.514, 7.68, 12.033], [7.291, 8.768, 9.017], [8.755, 1.414, 8.002], [8.394, 6.367, 12.453], [0.758, 3.624, 12.886], [6.576, 4.078, 9.943], [2.455, 0.238, 11.051], [4.845, 3.634, 12.239], [2.096, 7.242, 5.606], [6.136, 8.044, 8.127], [7.091, 1.838, 5.873], [3.07, 0.798, 13.553], [9.135, 4.276, 7.222], [0.604, 6.722, 6.093], [6.324, 7.329, 6.663], [3.176, 3.6, 8.857], [4.396, 2.109, 11.804], [10.01, 0.712, 13.153], [9.779, 1.648, 16.284], [7.843, 4.937, 9.24], [9.776, 2.42, 5.727], [7.536, 8.026, 10.436], [1.72, 8.349, 9.661], [1.421, 3.504, 6.892], [3.222, 7.095, 7.928], [0.844, 3.061, 14.393], [3.409, 7.758, 6.45], [8.639, 8.682, 8.058], [8.786, 2.788, 16.784], [4.869, 7.239, 5.942], [3.861, 8.562, 11.238], [10.0, 7.893, 5.828], [8.78, 8.806, 6.409], [1.82, 2.649, 12.047], [7.026, 10.352, 9.265], [0.781, 5.23, 13.043], [2.912, 1.454, 12.044], [6.325, 4.094, 11.578], [3.724, 4.542, 11.49], [5.224, 0.85, 7.281], [3.758, 9.966, 8.967], [6.24, 5.448, 15.761], [5.21, 4.898, 9.472], [0.204, 5.249, 5.472], [0.657, 6.54, 7.71], [2.909, 9.392, 10.209], [5.748, 2.313, 6.76], [8.906, 1.164, 10.709], [3.61, 5.682, 20.787], [5.675, 9.239, 20.892], [7.741, 2.26, 24.522], [6.081, 2.193, 20.816], [10.265, 8.319, 16.768], [4.772, 4.029, 20.278], [5.03, 7.338, 20.412], [10.317, 9.231, 14.956], [4.309, 7.698, 16.56], [2.491, 5.765, 24.516], [9.864, 7.49, 20.451], [10.183, 2.263, 24.465], [9.286, 7.726, 18.515], [7.743, 5.759, 24.517], [2.484, 9.264, 24.52], [10.137, 7.516, 22.508], [8.888, 7.512, 24.095], [5.365, 1.012, 15.087], [6.301, 9.26, 22.995], [0.698, 2.088, 20.766], [8.888, 0.509, 24.097], [3.696, 4.548, 18.534], [7.414, 4.007, 22.706], [3.294, 5.02, 15.695], [6.27, 0.414, 18.86], [3.635, 0.511, 24.095], [4.887, 0.51, 22.51], [7.416, 0.508, 22.709], [2.969, 8.793, 17.576], [4.888, 7.509, 22.508], [3.635, 7.513, 24.092], [3.637, 4.012, 24.097], [9.739, 0.371, 20.568], [3.536, 10.326, 18.864], [8.865, 0.543, 18.78], [1.051, 5.765, 22.989], [7.604, 9.296, 18.686], [0.953, 4.24, 18.817], [6.301, 5.759, 22.994], [7.415, 7.511, 22.707], [4.887, 4.01, 22.512], [10.138, 0.511, 22.509], [1.506, 7.12, 17.626], [10.184, 5.764, 24.462], [2.329, 5.848, 19.248], [8.52, 9.151, 20.564], [2.475, 2.405, 16.6], [2.165, 7.515, 22.701], [2.166, 0.514, 22.704], [1.131, 9.758, 17.353], [6.3, 2.257, 22.995], [7.39, 2.13, 19.158], [1.048, 9.264, 22.99], [8.719, 2.336, 20.663], [4.827, 0.538, 20.321], [10.179, 9.264, 24.464], [1.052, 2.263, 22.992], [2.49, 2.264, 24.521], [6.19, 3.767, 18.734], [3.433, 7.663, 19.237], [0.597, 9.296, 20.724], [3.663, 2.246, 20.12], [4.926, 9.26, 24.463], [8.888, 4.008, 24.092], [4.932, 2.26, 24.469], [4.934, 5.764, 24.468], [7.736, 9.26, 24.528], [2.166, 4.013, 22.706], [0.864, 5.998, 20.77], [10.021, 3.955, 20.291], [10.138, 4.009, 22.507], [4.53, 6.369, 15.213], [8.911, 5.637, 20.131], [8.225, 9.124, 16.767], [5.133, 3.906, 13.788], [6.13, 5.676, 20.789], [7.772, 1.974, 13.118], [8.897, 4.156, 15.927], [10.395, 7.435, 13.378], [1.096, 0.781, 15.1], [7.514, 5.714, 17.995], [5.951, 7.367, 12.422], [7.698, 4.391, 13.761], [7.939, 0.009, 14.713], [10.143, 6.696, 15.531], [1.86, 1.616, 18.682], [7.278, 2.205, 16.856], [4.758, 3.109, 16.388], [8.988, 3.365, 18.348], [6.389, 7.673, 18.835], [9.785, 3.242, 12.21], [1.018, 4.678, 16.153]]}, "structure_after_r2SCAN": {"cell_angstrom": [10.5, 10.5, 30.0], "elements": "Si Si O O O O Si Si O Si Si Si O O Si O O O O O Si Si Si O Si Si O O Si Si O Si O O O O O Si Si O O O O O O O O O O O Si O Si O O O Si O O O Si O O O O O O O O Si Si O O O O O Hf Hf Hf O O O Hf O O O O O Hf O Hf O Hf O O O O Hf O O Hf O Hf Hf Hf O O Hf Hf O Hf O O O O O Hf O O O O O Hf Hf Hf O Hf O Hf O O O O O O Hf O O O O O Hf O Hf O O O O O O Pm Pm Ac O Ac Ac O Ac O Ac O O O Ac", "tags": "11101110100010000010101010011111000100001110011001001010010111100110010111211111121212222121212112221222111211222212111221212112221111222222112111111111111111111111", "positions_angstrom": [[3.939, -0.33, 14.44], [7.919, 1.208, 9.424], [2.349, 5.807, 9.809], [2.651, 1.291, 7.468], [2.877, 9.513, 15.451], [6.934, 2.463, 9.764], [4.424, 7.863, 12.486], [8.625, 1.405, 6.359], [8.06, 8.487, 12.941], [2.862, 2.906, 7.399], [1.826, 6.92, 8.752], [10.411, 3.842, 6.309], [3.557, 6.838, 13.343], [6.499, 3.457, 7.632], [7.624, 4.631, 7.676], [4.256, 3.054, 6.477], [7.015, 5.874, 6.852], [8.949, 10.359, 5.936], [4.756, 9.176, 13.407], [7.37, 8.236, 5.811], [8.993, 1.502, 12.274], [3.783, 0.12, 7.506], [3.609, 4.756, 9.883], [3.461, 9.398, 6.475], [7.424, 7.436, 11.913], [7.291, 8.768, 9.017], [8.755, 1.414, 8.002], [8.288, 6.096, 12.232], [0.639, 3.364, 12.816], [6.573, 4.067, 9.949], [2.361, 0.106, 10.999], [4.774, 3.465, 12.179], [2.096, 7.242, 5.606], [6.136, 8.044, 8.127], [7.091, 1.838, 5.873], [2.89, 0.604, 13.483], [9.135, 4.276, 7.222], [0.604, 6.722, 6.093], [6.324, 7.329, 6.663], [3.176, 3.6, 8.857], [4.304, 1.949, 11.747], [9.804, 0.461, 13.179], [9.987, 1.44, 16.498], [7.843, 4.937, 9.24], [9.776, 2.42, 5.727], [7.544, 7.962, 10.376], [1.645, 8.36, 9.554], [1.421, 3.504, 6.892], [3.222, 7.095, 7.928], [0.718, 2.638, 14.241], [3.409, 7.758, 6.45], [8.639, 8.682, 8.058], [8.69, 2.327, 16.762], [4.869, 7.239, 5.942], [3.762, 8.36, 11.092], [10.0, 7.893, 5.828], [8.78, 8.806, 6.409], [1.735, 2.512, 11.904], [7.026, 10.352, 9.265], [0.673, 4.954, 13.077], [2.812, 1.313, 11.997], [6.251, 3.971, 11.558], [3.677, 4.419, 11.456], [5.224, 0.85, 7.281], [3.758, 9.966, 8.967], [6.112, 5.205, 15.63], [5.212, 4.907, 9.474], [0.204, 5.249, 5.472], [0.657, 6.54, 7.71], [2.866, 9.318, 10.146], [5.748, 2.313, 6.76], [8.879, 1.017, 10.705], [3.264, 5.074, 20.605], [5.308, 8.632, 20.735], [7.348, 1.631, 24.336], [5.748, 1.591, 20.642], [9.976, 7.876, 16.584], [4.405, 3.4, 20.079], [4.708, 6.747, 20.207], [10.233, 8.815, 14.814], [4.055, 7.318, 16.34], [2.098, 5.136, 24.329], [9.52, 6.925, 20.262], [9.79, 1.634, 24.278], [8.965, 7.158, 18.317], [7.35, 5.13, 24.33], [2.092, 8.635, 24.333], [9.744, 6.886, 22.322], [8.495, 6.883, 23.908], [5.116, 0.541, 15.074], [5.908, 8.631, 22.808], [0.36, 1.5, 20.575], [8.496, -0.12, 23.91], [3.276, 3.882, 18.38], [7.021, 3.378, 22.519], [3.128, 4.645, 15.578], [5.962, -0.18, 18.688], [3.242, -0.118, 23.908], [4.494, -0.119, 22.324], [7.023, -0.122, 22.522], [2.65, 8.267, 17.394], [4.495, 6.88, 22.321], [3.242, 6.884, 23.905], [3.244, 3.383, 23.91], [9.481, -0.191, 20.36], [3.244, 9.746, 18.68], [8.559, -0.015, 18.613], [0.658, 5.136, 22.802], [7.319, 8.739, 18.484], [0.576, 3.705, 18.625], [5.908, 5.13, 22.807], [7.022, 6.882, 22.52], [4.494, 3.381, 22.325], [9.746, -0.118, 22.322], [1.192, 6.617, 17.41], [9.791, 5.135, 24.275], [1.992, 5.278, 19.098], [8.206, 8.578, 20.365], [2.356, 1.85, 16.327], [1.772, 6.886, 22.514], [1.773, -0.115, 22.517], [0.842, 9.293, 17.234], [5.907, 1.628, 22.808], [7.075, 1.532, 19.013], [0.656, 8.635, 22.803], [8.374, 1.709, 20.536], [4.487, -0.068, 20.126], [9.786, 8.635, 24.278], [0.659, 1.634, 22.805], [2.097, 1.635, 24.334], [5.82, 3.116, 18.51], [3.125, 7.055, 19.024], [0.285, 8.668, 20.586], [3.326, 1.634, 20.027], [4.533, 8.631, 24.276], [8.495, 3.379, 23.906], [4.539, 1.631, 24.282], [4.541, 5.135, 24.281], [7.344, 8.631, 24.341], [1.773, 3.384, 22.519], [0.528, 5.381, 20.608], [9.688, 3.384, 20.128], [9.745, 3.38, 22.32], [4.352, 5.97, 15.02], [8.58, 5.087, 20.037], [7.994, 8.69, 16.573], [5.002, 3.714, 13.733], [5.775, 5.059, 20.58], [7.602, 1.776, 13.088], [8.706, 3.712, 15.923], [10.134, 7.089, 13.33], [0.894, 0.392, 14.971], [7.247, 5.171, 17.892], [5.846, 7.127, 12.194], [7.595, 4.222, 13.78], [7.569, -0.299, 14.616], [9.737, 6.256, 15.336], [1.57, 1.168, 18.398], [7.266, 1.568, 16.634], [4.537, 2.696, 16.226], [8.598, 2.891, 18.334], [6.075, 7.141, 18.673], [9.654, 3.024, 12.172], [0.812, 4.255, 15.985]]}, "notes_on_the_results": {"known_limit": "Where our DFT code holds a lanthanide's 4f shell in the core, it uses pslibrary's PAW files with an added f projector. That projector was set by agreement with VASP, so a repeat in VASP isn't wholly independent. "}, "run_times": ["melt and quench of 2 cells with the learned potential PET-MAD, 64 runs (164 atoms): 2,032 to 6,404 s each on 4 vCPUs (AMD EPYC, Intel Xeon).", "r²SCAN relaxation in our DFT code, 127 runs (164 atoms): 385 to 2,608 s each on 16 vCPUs (AMD EPYC, Intel Xeon).", "HSE06 single point in our DFT code, 4 runs (164 atoms): 927 to 1,540 s each on 16 vCPUs (AMD EPYC)."]}